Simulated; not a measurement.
{"fragment": "Al(N(CH3)3)", "formula": "AlC3H9N", "face": "Cu(111)", "about": "Part of a network of reactions for the thermal atomic layer deposition of Cu on itself. The slab was cut from the crystal at rev-vdW-DF2's lattice (a = 3.608 Å), and is 6.2 Å thick, with its lowest 50% of atoms held. In rev-vdW-DF2's tests of this slab with Cl, CO and an adatom, a finer k-mesh than the energies' moved an energy of adsorption by up to 0.02 eV (1.4%), a wider cell (where the site was the same) by 0.03 eV (2.2%), and more held layers by 0.04 eV (3.0%), where the percentages are of those energies' mean size.", "method": "Plane-wave PAW DFT. rev-vdW-DF2 made the structures and vibrations, from starts that learned potentials proposed, and r²SCAN+rVV10, optB88-vdW and RPBE are single points on those structures. optB88-vdW is close kin to rev-vdW-DF2, so their agreement shows little, and RPBE has no dispersion, so it binds large fragments too weakly. A star marks what is adsorbed. Each fragment is alone in its cell on a clean face, where a film that grows is crowded and rough. Energies are electronic, with no zero-point energy unless they say so. The slab is Cu64, with its lowest 32 atoms held, in a cell of 0.90 nm² by 25 Å, with a dipole correction. Its k-mesh is 2×2 shifted for structures and 4×4 shifted for energies, which are extrapolated from a Gaussian smearing of 0.2 eV. Each energy had a search for lower electronic states. rev-vdW-DF2's also tested for a magnet, and the other methods have spin only where it found one. Free molecules and solids were relaxed in rev-vdW-DF2 too, in cells and meshes of their own, and each method has one cutoff for them and the slab. Atoms count as bonded within 1.22 times the sum of their covalent radii plus 0.1 Å, and hollows of different stacking aren't told apart. Wavenumbers are with the slab held still, so by the reduced mass the stretch of a bond to one of its atoms is too low, by up to about half where that atom is much the lighter.", "search": "The learned potential PET-MAD relaxed 112 starts, which were made by docking it at random sites. It then tried 96 changes to the lowest. Another learned potential relaxed 144 more starts. DFT relaxed 5 of the proposed structures.", "known_errors": ["Against 9 binding energies of H, O and small molecules on Ru, Rh and Ir, derived from measurements, the mean absolute error was 0.33 eV (29% of the mean size) in rev-vdW-DF2, 0.49 (43%) in r²SCAN+rVV10, 0.33 (29%) in optB88-vdW and 0.29 (25%) in RPBE. In rev-vdW-DF2, all of them were too strong. RPBE's error is mostly that of NH₃ and two alkanes, which it binds too weakly or not at all. In rev-vdW-DF2, 7 differences between them of over 0.2 eV (0.61 on average) were 25% off, and 100% had the right sign. So rev-vdW-DF2 missed our pass mark (0.2 eV and 25%, with differences under 50% off and 85% right in sign). Trends between faces are barely tested. No measured case had a halogen, a precursor or a large ligand, or was on Mo or a compound.", "In all 26 whole reactions that were checked against tabulated enthalpies (of metal halides, carbonyls and RuO₄), all four methods put the way from the gaseous precursor to the film too far uphill, by a mean 1.6 to 1.9 eV a molecule (47% to 57% of the mean size). Their spread doesn't show this error, and how it's shared among the steps is unknown.", "A random 75 early fragments were searched again, about three times as hard and from another seed. In rev-vdW-DF2 that found a state over 0.1 eV lower (3% of a mean formation energy) in 6 of them, by at most 0.8 eV. The larger ones among them had had about 50 to 65 starts on PET-MAD, where later ones have 112."], "formation_energy_eV": {"reaction": "Al(solid) + 3 CH4(g) + NH3(g) → Al(N(CH3)3)* + 3 H2(g)", "rev-vdW-DF2": 1.63, "r²SCAN+rVV10": 1.8, "optB88-vdW": 1.49, "RPBE": 3.02, "range": "1.53 eV, 77% of their mean size (0.31 eV without RPBE)", "signs": "agree"}, "in_rev-vdW-DF2": {"bonded": "Al to 3 Cu", "bonds_to_the_slab_Å": {"Al1–Cu(s)": [2.33, 2.34, 2.35]}, "own_bonds_Å": {"Al1–N6": 2.06, "C2–N6": 1.48, "N6–C7": 1.49, "N6–C11": 1.49}, "bader_charge_e": 1.31, "bader_charges_e": {"Al1": 1.38, "C2": 0.28, "N6": -1.16, "C7": 0.27, "C11": 0.27}, "work_function_eV": {"clean": 5.02, "with_it": 2.6}, "d_band_centre_of_the_bonded_atoms_when_clean_eV": -2.44, "largest_move_of_a_slab_atom_Å": 0.12, "wavenumbers_cm-1": "27 37 49 117 124 137 219 224 235 280 282 377 403 409 501 785 973 985 1036 1078 1079 1214 1226 1228 1391 1392 1422 1427 1430 1431 1449 1455 1459 2917 2921 2928 3004 3006 3008 3030 3033 3037", "poses_and_their_eV_above_it_on_the_structures_mesh": [["Al to 3 Cu", 0.0], ["Al to 4 Cu", 0.02]], "structure_Å": "Al1 0.00 0.00 1.71; C2 -0.55 0.09 4.55; H3 -1.32 0.83 4.30; H4 -0.96 -0.92 4.42; H5 -0.23 0.23 5.60; N6 0.62 0.27 3.65; C7 1.67 -0.74 3.95; H8 2.02 -0.63 4.99; H9 1.26 -1.75 3.80; H10 2.51 -0.61 3.25; C11 1.18 1.64 3.79; H12 0.41 2.38 3.53; H13 1.52 1.80 4.82; H14 2.02 1.76 3.09; Cu(s) -0.07 -1.59 -0.02; Cu(s) -1.41 0.73 -0.01; Cu(s) 1.29 0.74 -0.09"}, "run_times": ["a search for a fragment's poses with the learned potential PET-MAD (78 atoms): 452 s on 16 vCPUs (AMD EPYC).", "relaxations with a learned potential, and not DFT (78 atoms): 22 s on one shared H100.", "rev-vdW-DF2 relaxation of a slab, 6 runs (64 to 78 atoms): 33 to 737 s each on 16 vCPUs (AMD EPYC, Intel Xeon).", "rev-vdW-DF2 single point on a slab, with a search for lower electronic states, 3 runs (64 to 78 atoms): 22 to 715 s each on 16 vCPUs (AMD EPYC).", "r²SCAN+rVV10 single point on a slab, with a search for lower electronic states, 2 runs (64 to 78 atoms): 210 to 272 s each on 16 vCPUs (AMD EPYC).", "optB88-vdW single point on a slab, with a search for lower electronic states, 2 runs (64 to 78 atoms): 73 to 229 s each on 16 vCPUs (Intel Xeon).", "RPBE single point on a slab, with a search for lower electronic states, 2 runs (64 to 78 atoms): 50 to 122 s each on 16 vCPUs (AMD EPYC, Intel Xeon).", "rev-vdW-DF2 force constants of an adsorbate by finite differences in the DFT code, 3 runs (78 atoms): 795 to 1,240 s each on 16 vCPUs (AMD EPYC, Intel Xeon)."]}